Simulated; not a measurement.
{"formula": "Li3AgHg", "space_group": "C2/c", "property": "electric field gradients and quadrupole couplings", "method": {"name": "r²SCAN", "program": "dft", "known_error": "These runs use's own PAW data, which differ from the ground state's."}, "notes": ["The gradients are for atoms at rest. Vzz is the tensor's principal value of largest size. A coupling is the size of eQVzz/h, for the isotope's tabulated quadrupole moment Q (Stone, IAEA, INDC(NDS)-0833, 2021). A site's number counts its element's sites in the structure's order.", "Spin–orbit coupling is left out, which can move the gradients at and beside Hg. In our tests it moved some heavy elements' by next to nothing, and Bi's in Bi₂Se₃ by over half.", "We haven't compared a gradient at Hg with measurement, so the known error doesn't cover it."], "caution": "Some of these results are doubtful; see the notes after them.", "values": {"sites": {"Li1": {"Vzz_1e21_V_per_m2": 0.02}, "Li2": {"Vzz_1e21_V_per_m2": 0.03}, "Li3": {"Vzz_1e21_V_per_m2": -0.02}, "Ag": {"Vzz_1e21_V_per_m2": 2.82, "asymmetry": 0.33}, "Hg": {"Vzz_1e21_V_per_m2": 6.89, "asymmetry": 0.14, "Vzz_axis": "at 48° to its shortest bond (to Li)", "isotope": "201Hg", "quadrupole_coupling_size_MHz": 64.4, "highest_NQR_line_MHz": 32.3}}}, "structure": {"cell": {"a": 4.811, "b": 14.777, "c": 4.813, "beta": 101.91}, "sites": [["Li", "4e", 0, 0.0529, 0.25], ["Li", "4e", 0, 0.2495, 0.25], ["Li", "4e", 0, 0.4456, 0.25], ["Ag", "4e", 0, 0.8506, 0.25], ["Hg", "4e", 0, 0.6472, 0.25]], "relaxed_in": "r²SCAN", "starting_structure": "a calculated one from the Alexandria database"}, "ground_state": {"method": "r²SCAN", "program": "dft", "energy_above_hull_meV_per_atom": 15, "magnetic_order": "none"}, "notes_on_the_results": {"notes": ["At Li1, Li2, Li3 and Ag, a coarser mesh of k-points may change the gradient by up to a quarter, or by 0.04 × 10²¹ V/m² where it is small.", "At Li1 the asymmetry comes out as 0.70, and 7Li's coupling and highest NQR line as 0.019 and 0.01 MHz. Only Vzz is given as a value, and it shows only that the gradient is near zero, since in a metal so small a one may be mostly the k-mesh's noise.", "At Li2 the asymmetry comes out as 0.10, and 7Li's coupling and highest NQR line as 0.033 and 0.017 MHz. Only Vzz is given as a value, and it shows only that the gradient is near zero, since in a metal so small a one may be mostly the k-mesh's noise.", "At Li3 the asymmetry comes out as 0.37, and 7Li's coupling and highest NQR line as 0.022 and 0.011 MHz. Only Vzz is given as a value, and it shows only that the gradient is near zero, since in a metal so small a one may be mostly the k-mesh's noise."]}, "run_times": {"this_property": ["r²SCAN single point with electric field gradients (10 atoms, 2,376 k-points): 38 s on 16 vCPUs (Intel Xeon).", "r²SCAN single point with electric field gradients on a coarser k-mesh as a check (10 atoms, 1,323 k-points): 2.7 min on 4 vCPUs (Intel Xeon).", "Together these used 21 vCPU-minutes."]}}